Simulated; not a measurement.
{"formula": "CuMgRhF6", "space_group": "P4_2nm", "property": "band gap under pressure", "method": {"name": "r²SCAN, from cells of slightly less and more volume with the shape and atoms relaxed, at 0 K", "program": "dft", "known_error": "In our tests of r²SCAN on nine mostly stiff crystals without moments, the gap's dE/d ln V was on average 1.0 eV from the measured one and its dE/dP 7 meV per GPa, though a soft crystal's error per GPa can be many times that."}, "notes": ["The remaining notes are on the crystal's structure and ground state.", "r²SCAN puts Cu's and Ag's filled d levels too high, so such a compound's gap is typically 1 to 2 eV too narrow, and can close."], "values": {"gap_slope_with_pressure_meV_per_GPa": 11.3, "gap_slope_with_log_volume_eV": -1.19, "least_direct_gap_slope_with_log_volume_eV": -1.32, "hydrostatic_bulk_modulus_GPa": 105}, "structure": {"cell": {"a": 4.743, "c": 9.465}, "sites": [["Cu", "2a", 0, 0, 0], ["Mg", "2a", 0, 0, 0.3308], ["Rh", "2a", 0, 0, 0.6656], ["F", "4c", 0.1903, 0.1903, 0.4995], ["F", "4c", 0.1988, 0.1988, 0.1718], ["F", "4c", 0.2032, 0.2032, 0.8253]], "relaxed_in": "r²SCAN", "starting_structure": "a calculated one from the Alexandria database"}, "ground_state": {"method": "r²SCAN", "program": "dft", "energy_above_hull_meV_per_atom": 109, "band_gap_eV": 0.52, "magnetic_order": "none"}, "notes_on_the_results": {"notes": ["With 2% less and more volume (steps of 0.02 in ln V), and the shape and atoms relaxed, the pressure changes by +2.20 and −1.98 GPa, which is a bulk modulus of 105 GPa. Each 1% of volume changes a by 0.42% and c by 0.16%.", "The r²SCAN gap changes by +22 meV when squeezed and by −25 meV when stretched, so dE/d ln V is −1.19 eV and dE/dP is 11.3 meV per GPa.", "The least direct gap changes by +26 meV when squeezed and by −26 meV when stretched, so its dE/d ln V is −1.32 eV and its dE/dP is 12.6 meV per GPa."]}, "run_times": {"this_property": ["r²SCAN relaxation in a fixed cell, 5 runs (18 atoms, 192 k-points): from 9 s (1 step) to 29 s (6 steps) on 16 vCPUs (AMD EPYC), summing to 91 s.", "r²SCAN single point with band energies, 3 runs (18 atoms, 100 k-points, bands at 32 k-points): 29 to 30 s each on 4 vCPUs (AMD EPYC), summing to 88 s.", "Together these used 30 vCPU-minutes."]}}